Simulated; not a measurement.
{"formula": "TeSe2", "space_group": "R-3m", "property": "point defect", "of": {"defect": "F on Se's site"}, "method": {"name": "r²SCAN+rVV10 supercell at one k-point, searched from several starting structures in PBEsol, corrected for its size, and set against HSE06's band edges", "program": "VASP 6.6.1, with our DFT code for the band edges and the permittivity, and pydefect 0.10.1 for the correction", "known_error": "Twenty donors' levels were 0.15 eV from measured ones on average, but the seven deeper than 0.1 eV were 0.4 off and the worst 1.4; formation energies were 0.5 eV off for Schottky and Frenkel pairs, nearly all in halides, and a like calculation of neutral oxygen vacancies was 0.8 eV off."}, "notes": ["Charges from +1 to −1 were calculated, in a supercell of 48 atoms whose images lie 11.0 Å apart. There, at one mean-value k-point, away from Γ, VASP relaxed eleven defect structures with PBEsol, and then, with r²SCAN+rVV10, the best at each charge that the defect held. A relaxation stops, often at its first step in the second functional, once it is predicted to gain under 4 meV more in the first or 8 meV in the second, and that gain is counted. One that runs out of steps may have up to 50 meV left. The size correction (after Kumagai and Oba) uses a static permittivity of 10 to 165 by axis, from our DFT code's perturbation theory with r²SCAN. That functional gives this crystal a direct gap of only 0.25 eV, so the permittivity is a rough one, from a coarse k-mesh that avoids the points of high symmetry.", "F₂ is taken as no richer than at 1000 K and 1 bar, and all else is at 0 K.", "Only the nearest neighbours are listed, so longer bonds may be left out.", "The remaining notes are on the crystal's structure and ground state.", "The ground state's two gaps alone don't show whether spin–orbit coupling has inverted the bands.", "With spin–orbit coupling a gap in r²SCAN+rVV10 is usually too narrow, unless the bands are inverted, so it needn't be nearer the real one than the gap without."], "caution": "The crystal's structure or ground state is in some doubt; see the notes after the results.", "structure": {"cell": {"a": 3.937, "c": 18.792}, "sites": [["Te", "3a", 0, 0, 0], ["Se", "6c", 0, 0, 0.2448]], "relaxed_in": "r²SCAN+rVV10", "starting_structure": "a calculated one from the Alexandria database"}, "values": {"host_band_gap_eV": 0.41, "stable_charges": [1, 0], "transition_levels": [{"charges": "+1/0", "above_valence_band_eV": 0.41, "below_conduction_band_eV": 0.0, "kind": "shallow donor"}], "formation_energy_with_fermi_level_at_valence_band_top_eV": {"+1": 0.15, "0": 0.56, "-1": 1.36}, "formation_energy_with_fermi_level_in_mid_gap_eV": 0.35, "growth_for_these_energies": {"favours_the_defect": "most", "chemical_potentials_from_elements_at_0_K_eV": {"F": -2.83, "Se": 0.0}, "in_equilibrium_with": ["the phases into which the crystal would decompose, in its place", "elemental Se", "solid TeSe from the Materials Project", "solid TeF₄ from the Materials Project"]}}, "ground_state": {"method": "r²SCAN+rVV10", "program": "our DFT code", "energy_above_hull_meV_per_atom": 19, "magnetic_order": "none"}, "notes_on_the_results": {"notes": ["Aligned by the mean electrostatic potential, HSE06's valence-band top lies 0.11 eV below r²SCAN+rVV10's, and its conduction-band bottom 0.08 eV above r²SCAN+rVV10's, whose gap is 0.22 eV with the supercell's settings. These values leave out spin–orbit coupling, which narrows the ground state's gap by 0.12 eV. Unless it is said below, a deep level stays put while those edges move, so its depth changes by that edge's shift.", "The level (+1/0) is shallow: no deeper state of its electron was found by a search that began in PBEsol, and a hydrogen-like model with a calculated band mass of 0.12 free-electron masses binds it by under 0.01 eV. No negative state was found to be stable in the gap (though the crossing (+1/−1) lies only 0.20 eV inside the conduction band).", "At a charge of +1, it has 3 Te at 2.47 to 2.50 Å, where Se had 3 Te at 2.82 Å, and lies 0.7 Å off the site.", "At a charge of −1 it or the atoms near it can rearrange, but the best such structure that was found misses being stable by 0.40 eV where it comes nearest: it has 1 Te at 2.04 Å, where Se had 3 Te at 2.82 Å (of which 2 Te are now 3.12 Å away), and lies 0.9 Å off the site.", "These energies put the crystal 15 meV per atom above its competing phases of other formulas, which is within the functional's error, so it is taken as level with them, which narrows the chemical potentials' range or fixes them.", "The remaining notes are on the crystal's structure and ground state.", "The crystal lies 19 meV per atom above another structure of this formula, one from the Materials Project in space group C2, whose strongest bonds, judged by their lengths, form chains.", "In r²SCAN+rVV10, a gap as narrow as this crystal's is often half the real one, or less."]}, "run_times": {"this_property": ["Our DFT code, r²SCAN single point, 2 runs (3 atoms): 6 s (108 k-points) and 6 s (500 k-points) on 4 vCPUs (AMD EPYC).", "Our DFT code, r²SCAN single point with band energies, 5 runs (3 atoms, 256 k-points): from 5 s (bands at 15 k-points) to 9 s (bands at 156 k-points) on 4 vCPUs (AMD EPYC), summing to 31 s.", "Our DFT code, HSE06 single point with band energies, 2 runs (3 atoms, 196 k-points, bands at 3 k-points): 26 to 27 s each on 16 vCPUs (AMD EPYC).", "Our DFT code, r²SCAN DFPT permittivity and Born charges with their ground state (3 atoms, 108 k-points): 91 s on 4 vCPUs (AMD EPYC).", "Our DFT code, r²SCAN DFPT Γ-point phonons with their ground state (3 atoms, 108 k-points): 2.6 min on 4 vCPUs (AMD EPYC).", "pydefect, finite-size charge corrections, 13 runs: 3 to 4 s each on 4 vCPUs (AMD EPYC), summing to 45 s.", "Its runs, timed or not, include those on the perfect crystal, and any on an element, but not those behind its hull of competing phases."]}}